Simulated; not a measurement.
{"material": "amorphous SiO₂/largely crystalline HfO₂ with an oxide layer of 75% Ca and 25% Ra", "family": "dipole layers between amorphous silica and largely crystalline hafnia", "design": {"dopant": "Ca", "codopant": "Ra", "share": 25}, "added_cations_1e14_per_cm2": {"Ca": 5.44, "Ra": 1.81}, "method": "Learned potentials made this structure. NEP89 quenched the two films, and PET-MAD relaxed them, and then, with every mass set to 25 u, melted the middle of the stack at 5000 K, held it at 3200 K for 4.5 ps, cooled it to 1400 K in 9 ps and then to 100 K, and relaxed it. r²SCAN at 500 eV (PAW, Γ point, dipole correction) then relaxed it for up to 12 steps, towards 0.12 eV/Å. Atoms tagged 0 stayed where the potentials put them, and those tagged 2 moved as one body. The undoped stacks' and crystalline oxides' values were calculated beforehand in the DFT code, with the same PAW files. A threshold shift is the vacuum step of a blank, which is the same stack with a layer of HfO₂, less this stack's.", "check_against_measurements": "This method missed its check: for six elements, differences between mean shifts were 0.32 V off, where 0.25 was allowed and predicting no change gives 0.44. That supports a large change's direction, and not its size. The other quantities are unchecked. No measured shift was compared for Ca. No measured shift was compared for Ra.", "limits": "There is no silicon channel, gate metal or fixed charge, and the layer was put at the interface by hand. The potentials have no explicit long-range electrostatics. PET-MAD's energies favour large dipoles more than r²SCAN's do, so it probably exaggerates differences between layers. The slab's free faces can set its gap. The melt's height is fixed by an assumed volume for each oxide, which the added thickness mostly repeats.", "note": "This is one small glass. Its step scatters from glass to glass by 0.6 to 1.2 V, depending on the layer, so only the mean of many is a prediction. A state's shares are as the DFT code divides it among the atoms, and another division would give other shares.", "zero_of_the_shifts": "The blank only adds HfO₂ to HfO₂, which should shift nothing, yet its vacuum step lies 0.26 ± 0.05 V from that of the stack with no layer, for an unknown cause. So the zero of these shifts is unsure by about that much, and those from the blank were mostly more negative than the measured ones.", "threshold_shift_of_all_cells_V": {"mean": -1.107, "standard_error": 0.083, "cells": 127, "mean_from_the_stack_with_no_layer": -0.846}, "r2SCAN": {"vacuum_step_hafnia_less_silica_eV": -0.466, "slab_gap_eV": 3.72, "highest_filled_state_shares": {"O": 0.94, "Si": 0.0, "Hf": 0.02, "Ca": 0.03, "Ra": 0.01}, "lowest_empty_state_shares": {"O": 0.63, "Si": 0.3, "Hf": 0.01, "Ca": 0.05, "Ra": 0.01}, "threshold_shift_V": -0.561, "largest_force_left_eV_per_angstrom": 0.117, "dopants": {"Ca": {"effective_coordination_number": 4.59, "oxygen_bond_angstrom": 2.296, "share_of_its_oxygens_on_Si": 0.5, "share_of_its_oxygens_on_Hf": 0.5}, "Ra": {"effective_coordination_number": 6.01, "oxygen_bond_angstrom": 2.782, "share_of_its_oxygens_on_Si": 0.27, "share_of_its_oxygens_on_Hf": 0.73}}, "Si_O_Si_bridges": 43, "oxygens_on_one_Si": 9, "O_O_bonds": 0}, "structure_from_the_learned_potentials": {"cell_angstrom": [10.5, 10.5, 29.0], "elements": "O Si O Si O O O O O O Si O Si O O O O Si O Si O O O Si O O Si O O O O Si Si Si O O Si O Si O O O O O O O Si Si Si O Si O Si Si O Si O O O O Si O Si Si O O O O O O Si O O Hf O O O O O O O Hf O O Hf O O Hf Hf Hf Hf O O O O O Hf O O O O O Hf O Hf Hf Hf O Hf O Hf Hf O O O Hf O Hf Hf O O O O Hf O O O O O O Hf O O Hf O O Hf O O Hf Hf O O O Ca O Ra O Ca Ca O O O Ca O O O Ca Ra Ca", "tags": "1000110001011011010110111001100111110001110011100010011110000100000001001121121222111222111222112121122121211221121121122122122221122211211222111111111111111111", "positions_angstrom": [[1.073, 3.181, 10.308], [8.499, 0.38, 6.443], [6.005, 5.307, 8.035], [9.253, 5.872, 6.978], [6.006, 2.552, 12.003], [6.754, 4.229, 10.202], [2.183, 1.842, 8.224], [8.112, 10.235, 7.886], [0.698, 2.908, 6.303], [6.555, 9.084, 9.592], [9.8, 2.844, 7.15], [10.295, 5.584, 10.124], [0.964, 1.869, 9.356], [5.594, 0.103, 7.416], [3.988, 0.946, 11.275], [0.837, 0.488, 10.195], [1.512, 9.627, 7.892], [6.472, 1.788, 13.529], [10.091, 1.973, 8.487], [9.671, 7.017, 9.746], [4.617, 3.297, 10.119], [7.318, 10.379, 5.431], [6.248, 1.098, 9.694], [5.252, 1.778, 10.751], [8.827, 9.993, 10.469], [7.854, 5.862, 6.145], [1.434, 7.113, 6.128], [0.125, 9.536, 12.31], [3.094, 7.984, 9.785], [1.994, 0.681, 5.863], [9.397, 4.352, 7.516], [10.415, 9.754, 10.755], [3.573, 0.751, 12.913], [1.007, 4.744, 10.826], [5.184, 7.047, 14.241], [6.193, 2.756, 14.76], [5.011, 2.874, 6.228], [5.503, 6.865, 5.928], [4.252, 7.87, 5.935], [8.371, 7.374, 10.639], [2.364, 5.463, 10.226], [3.042, 9.769, 13.167], [9.069, 6.907, 8.241], [4.816, 9.271, 5.22], [0.238, 8.263, 10.011], [2.956, 5.718, 14.46], [5.459, 4.478, 11.23], [2.5, 8.381, 8.284], [2.096, 2.129, 6.619], [8.59, 2.023, 6.42], [3.442, 6.586, 10.571], [5.71, 4.23, 5.647], [5.738, 3.947, 8.911], [4.173, 6.065, 13.494], [4.958, 4.816, 12.723], [7.688, 8.848, 10.779], [0.981, 4.936, 12.391], [1.685, 7.072, 7.748], [0.053, 6.23, 6.01], [9.991, 10.393, 6.137], [1.025, 9.971, 6.362], [7.141, 8.96, 12.262], [6.66, 10.376, 8.598], [6.28, 5.552, 6.434], [3.852, 8.416, 7.402], [5.303, 1.534, 5.346], [3.381, 3.003, 6.194], [5.571, 2.79, 7.772], [1.128, 8.597, 5.534], [2.909, 1.988, 13.64], [5.718, 0.02, 5.793], [2.946, 6.941, 5.443], [0.944, 2.669, 19.277], [8.173, 9.663, 18.1], [6.422, 9.268, 21.961], [5.879, 5.681, 17.884], [10.467, 5.762, 17.784], [6.42, 4.022, 21.962], [9.517, 8.166, 18.493], [8.173, 3.696, 23.773], [8.172, 8.947, 23.774], [4.67, 5.136, 22.256], [1.033, 8.431, 16.652], [1.175, 0.21, 20.14], [9.854, 1.461, 19.683], [9.921, 9.27, 21.957], [1.179, 1.253, 23.72], [8.171, 10.384, 22.247], [1.349, 4.201, 17.943], [2.859, 1.558, 19.608], [9.712, 7.386, 16.269], [9.924, 1.295, 21.766], [4.673, 1.253, 23.72], [2.918, 4.023, 21.963], [8.259, 6.078, 16.064], [0.785, 3.627, 16.206], [4.672, 10.383, 22.248], [4.662, 0.19, 20.076], [1.169, 3.693, 23.78], [4.78, 8.924, 16.553], [2.985, 8.235, 18.32], [6.421, 6.546, 21.771], [2.921, 7.799, 23.352], [8.191, 5.754, 20.017], [2.921, 2.546, 23.348], [4.623, 4.142, 18.485], [9.922, 2.549, 23.348], [2.98, 5.538, 17.971], [1.186, 9.333, 18.415], [1.167, 8.946, 23.774], [1.171, 5.134, 22.255], [10.068, 6.547, 19.611], [5.989, 2.856, 17.846], [2.924, 1.3, 21.76], [8.165, 0.06, 20.079], [2.901, 6.764, 19.695], [4.667, 3.694, 23.776], [6.339, 6.59, 19.617], [4.774, 9.278, 18.534], [9.924, 4.019, 21.961], [8.164, 1.256, 23.718], [1.234, 5.326, 20.082], [1.177, 6.506, 23.724], [1.17, 10.386, 22.247], [6.386, 0.269, 18.043], [2.926, 6.549, 21.768], [2.92, 9.274, 21.966], [9.921, 6.545, 21.77], [8.173, 6.505, 23.726], [9.964, 0.27, 18.048], [6.396, 1.642, 19.56], [6.42, 1.296, 21.762], [4.672, 8.943, 23.774], [6.422, 7.797, 23.352], [10.148, 7.662, 14.411], [8.238, 2.564, 19.342], [9.922, 7.802, 23.35], [4.64, 5.34, 20.15], [8.309, 8.954, 16.185], [6.419, 2.548, 23.346], [8.173, 5.135, 22.253], [4.672, 6.503, 23.73], [2.865, 0.19, 18.143], [4.624, 2.699, 19.968], [6.442, 7.33, 16.19], [3.508, 6.993, 12.188], [4.353, 1.274, 16.074], [7.879, 1.095, 13.516], [1.256, 7.773, 12.988], [8.856, 9.587, 13.766], [4.706, 7.825, 19.976], [3.081, 2.932, 17.926], [5.206, 0.628, 13.495], [3.045, 7.42, 16.243], [1.143, 7.889, 19.879], [4.886, 5.84, 10.403], [6.73, 8.237, 18.523], [1.689, 3.82, 14.162], [8.196, 3.596, 16.496], [5.077, 8.83, 12.886]]}, "structure_after_r2SCAN": {"cell_angstrom": [10.5, 10.5, 29.0], "elements": "O Si O Si O O O O O O Si O Si O O O O Si O Si O O O Si O O Si O O O O Si Si Si O O Si O Si O O O O O O O Si Si Si O Si O Si Si O Si O O O O Si O Si Si O O O O O O Si O O Hf O O O O O O O Hf O O Hf O O Hf Hf Hf Hf O O O O O Hf O O O O O Hf O Hf Hf Hf O Hf O Hf Hf O O O Hf O Hf Hf O O O O Hf O O O O O O Hf O O Hf O O Hf O O Hf Hf O O O Ca O Ra O Ca Ca O O O Ca O O O Ca Ra Ca", "tags": "1000110001011011010110111001100111110001110011100010011110000100000001001121121222111222111222112121122121211221121121122122122221122211211222111111111111111111", "positions_angstrom": [[1.069, 3.198, 10.245], [8.499, 0.38, 6.443], [6.005, 5.307, 8.035], [9.253, 5.872, 6.978], [5.994, 2.565, 11.936], [6.726, 4.258, 10.202], [2.183, 1.842, 8.224], [8.112, 10.235, 7.886], [0.698, 2.908, 6.303], [6.515, 9.086, 9.579], [9.8, 2.844, 7.15], [10.22, 5.587, 10.14], [0.959, 1.868, 9.349], [5.594, 0.103, 7.416], [3.977, 0.931, 11.198], [0.775, 0.482, 10.158], [1.512, 9.627, 7.892], [6.466, 1.86, 13.468], [10.091, 1.973, 8.487], [9.597, 7.019, 9.778], [4.606, 3.282, 10.078], [7.318, 10.379, 5.431], [6.273, 1.115, 9.666], [5.242, 1.768, 10.702], [8.732, 9.975, 10.598], [7.854, 5.862, 6.145], [1.434, 7.113, 6.128], [0.157, 9.665, 12.312], [3.053, 7.981, 9.793], [1.994, 0.681, 5.863], [9.397, 4.352, 7.516], [10.348, 9.776, 10.766], [3.602, 0.715, 12.826], [0.92, 4.725, 10.844], [5.066, 6.846, 14.372], [6.196, 2.873, 14.648], [5.011, 2.874, 6.228], [5.503, 6.865, 5.928], [4.252, 7.87, 5.935], [8.278, 7.367, 10.646], [2.268, 5.5, 10.304], [3.169, 9.71, 13.158], [9.069, 6.907, 8.241], [4.816, 9.271, 5.22], [0.138, 8.288, 10.027], [2.848, 5.562, 14.418], [5.414, 4.468, 11.216], [2.5, 8.381, 8.284], [2.096, 2.129, 6.619], [8.59, 2.023, 6.42], [3.385, 6.593, 10.616], [5.71, 4.23, 5.647], [5.738, 3.947, 8.911], [4.075, 5.964, 13.485], [4.886, 4.751, 12.7], [7.563, 8.823, 10.833], [0.801, 4.753, 12.4], [1.685, 7.072, 7.748], [0.053, 6.23, 6.01], [9.991, 10.393, 6.137], [1.025, 9.971, 6.362], [6.975, 8.911, 12.306], [6.66, 10.376, 8.598], [6.28, 5.552, 6.434], [3.852, 8.416, 7.402], [5.303, 1.534, 5.346], [3.381, 3.003, 6.194], [5.571, 2.79, 7.772], [1.128, 8.597, 5.534], [2.829, 1.905, 13.524], [5.718, 0.02, 5.793], [2.946, 6.941, 5.443], [0.995, 2.676, 19.209], [8.233, 9.668, 17.943], [6.487, 9.305, 21.821], [5.948, 5.663, 17.783], [10.556, 5.797, 17.652], [6.485, 4.058, 21.822], [9.579, 8.18, 18.334], [8.238, 3.732, 23.633], [8.237, 8.983, 23.634], [4.735, 5.172, 22.116], [1.136, 8.412, 16.472], [1.248, 0.204, 19.989], [9.916, 1.442, 19.538], [9.986, 9.306, 21.818], [1.244, 1.29, 23.581], [8.236, 10.421, 22.108], [1.381, 4.194, 17.87], [2.921, 1.552, 19.479], [9.772, 7.395, 16.116], [9.989, 1.331, 21.627], [4.738, 1.29, 23.58], [2.983, 4.059, 21.823], [8.365, 6.073, 15.905], [0.746, 3.528, 16.196], [4.737, 10.42, 22.109], [4.727, 0.193, 19.903], [1.234, 3.73, 23.641], [4.878, 8.926, 16.29], [3.074, 8.236, 18.146], [6.486, 6.582, 21.631], [2.986, 7.836, 23.212], [8.256, 5.807, 19.898], [2.985, 2.583, 23.208], [4.684, 4.136, 18.402], [9.986, 2.585, 23.209], [3.041, 5.535, 17.855], [1.268, 9.343, 18.235], [1.232, 8.983, 23.635], [1.236, 5.17, 22.115], [10.13, 6.578, 19.465], [6.026, 2.846, 17.742], [2.988, 1.336, 21.621], [8.233, 0.058, 19.927], [2.971, 6.795, 19.556], [4.732, 3.73, 23.636], [6.402, 6.615, 19.494], [4.848, 9.298, 18.332], [9.989, 4.055, 21.822], [8.229, 1.293, 23.578], [1.295, 5.354, 19.948], [1.242, 6.542, 23.585], [1.235, 10.422, 22.108], [6.452, 0.263, 17.878], [2.991, 6.586, 21.628], [2.984, 9.31, 21.826], [9.986, 6.582, 21.631], [8.238, 6.542, 23.586], [10.04, 0.259, 17.889], [6.463, 1.644, 19.401], [6.484, 1.332, 21.622], [4.737, 8.979, 23.634], [6.487, 7.834, 23.213], [10.158, 7.71, 14.261], [8.316, 2.549, 19.172], [9.986, 7.838, 23.21], [4.705, 5.381, 20.028], [8.35, 8.951, 16.033], [6.484, 2.584, 23.206], [8.238, 5.172, 22.113], [4.736, 6.539, 23.59], [2.933, 0.196, 17.99], [4.694, 2.713, 19.883], [6.532, 7.178, 16.156], [3.451, 6.944, 12.235], [4.307, 1.419, 15.974], [7.851, 1.115, 13.492], [1.429, 8.092, 13.098], [8.84, 9.598, 13.692], [4.777, 7.869, 19.804], [3.118, 2.954, 17.864], [5.202, 0.717, 13.453], [3.126, 7.248, 16.165], [1.218, 7.914, 19.706], [4.805, 5.808, 10.39], [6.799, 8.227, 18.354], [1.557, 3.679, 14.107], [8.25, 3.576, 16.34], [5.238, 8.944, 13.682]]}, "run_times": ["melt and quench of 2 cells with the learned potential PET-MAD, 64 runs (160 atoms): 3,443 to 6,582 s each on 4 vCPUs (AMD EPYC, Intel Xeon).", "r²SCAN relaxation, 127 runs (160 atoms): 231 to 2,718 s each on 16 vCPUs (AMD EPYC, Intel Xeon).", "HSE06 single point, 4 runs (160 atoms): 812 to 946 s each on 16 vCPUs (Intel Xeon)."]}